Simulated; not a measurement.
{"defect": "a vacancy of O", "place": "0.3 Å into the amorphous Si₄O₅N₂ from interface 1, Si(001) under Si₄O₅N₂", "stack": "Si₄O₅N₂ on Si(001)", "series": ["the O vacancy in a stack of Si₄O₅N₂ on Si(001), by its depth at interface 1, Si(001) under Si₄O₅N₂"], "model": "The clean cell has 236 atoms and is 11.5 × 11.5 Å in the plane. It repeats 18 Å of Si and 11 Å of amorphous Si₄O₅N₂, with no vacuum. In the plane the Si has r²SCAN's lattice constant (a = 5.444 Å). The film is one small, fully bonded network of about 2.4 g/cm³, which stands in for the glass. The channel's atoms with one, two and three bonds to O or N number 4, 4 and 1 at interface 1, and 4, 5 and 3 at interface 2. The cell is one of 48 networks that were annealed by switching bonds under a model of springs, with six H atoms on chosen sorts of site. The learned potential PET-MAD relaxed the lowest, and r²SCAN chose among eight for a low energy, a clean gap, a small field in the channel and a usual density. The cell was aged until 47 anneals and pushes with PET-MAD proposed nothing that r²SCAN put 0.01 eV lower. r²SCAN then relaxed its atoms and its period. A real interface has many local structures, and this is only one.", "method": "Plane-wave PAW DFT in our DFT code, with waves that fade out about a cutoff of 510 eV and end at 561, the one k-point (¼, ¼, ¼) and 0.01 eV of Gaussian smearing. The meta-GGA r²SCAN and the screened hybrid HSE06 each relaxed all the atoms, at a fixed lattice. The learned potential PET-MAD, which knows no charge, relaxed 46 starts near this site and proposed 10 forms. Rough neutral single points, and then the relaxed states' orbitals, suggested which charges could be stable with the Fermi level between about -1.6 and 2.7 eV on HSE06's scale below. No charge past ±4 was tried, nor past ±2 in a cell that differs from the clean one only by an O atom or an added H. r²SCAN relaxed the likeliest forms, and some that were built by rule, with the charge +2, +1 or 0. In each charge that it held, it also relaxed any new form among the lowest two that another learned potential found from those forms and 32 or more distortions. That search had two rounds, whose starts and forms are counted together, repeats included. The second had more and other distortions, and handed up to twice as many forms to r²SCAN. HSE06 relaxed the lowest of them and further starts, with the charge 0. Each charge's lowest state was then solved again, in every functional, with a free spin and a search for lower electronic states. A charge counts only if it stays at the defect. Its periodic images are removed by this study's own solution of Komsa and Pasquarello's model, with a Gaussian charge and a fitted dipole between layers of calculated permittivity, lined up at the far atoms. As a check, HSE06 relaxed each state again in a cell of twice the area, without that search. A layer's band edges are calculated apart, in the same functional on a k-mesh, and lined up by the potential at its inner atoms. They are the bulk material's, and lack a thin layer's confinement, though a monolayer's are those of the lone sheet. A crystal's have r²SCAN's shift from spin–orbit coupling, which nothing else has, and a glass's lie in the tails of its bands. No energy has vibrations or temperature.", "known_errors": "Against 10 measured levels of dangling bonds at Si and SiC under SiO₂, HSE06 was 0.58 eV off on average (28% of the gap). That failed our check, as it did no better between like cases than predicting no change. On Si its +1/0 levels were on average 0.31 eV too low (28%), and its 0/−1 levels 0.13 eV too high (12%). On SiC those of a C adatom over a second-layer C, which may not be the measured centre, were 2.01 eV too high (62%). Against 46 measured levels of main-group defects in bulk crystals, placed in the middle of such stacks' channels, HSE06 gave a value for 43, and was 0.13 eV off on average (7% of the gap). That missed our marks, but beat predicting no change between like cases. Against 24 measured levels of transition metals placed likewise, HSE06 was 0.18 eV off on average (13% of the gap). That passed our check. Against 9 measured levels in insulators, which are less surely assigned, HSE06 gave a value for 7, and was 0.54 eV off on average (8% of the insulator's calculated gap), mostly too low. That missed our marks, but beat predicting no change between like cases. Against 36 measured valence offsets at insulators, HSE06 was 0.73 eV off on average (36% of their size), mostly too low. That missed our marks, but beat predicting no change between like cases. HSE06's isotropic hyperfine couplings were a median of 22% from 9 measured ones. That missed our marks, but beat predicting no change between like cases. A 4×4 k-mesh moved r²SCAN's formation energies of seven defects by up to 0.03 eV (about 1%) in a stack on Si that is 12 Å wide, and a Si vacancy's by 0.18 eV (about 5%) in one of 11 Å. The search for forms had one round unless the method says two, and it can miss a lower one, above all in a glass. After one round, a harder search put some charge over 0.1 eV lower in r²SCAN in 18 of 70 random defects, by 0.55 eV on average (19% of those formation energies) and up to 1.3. After two, a third round did so in 8 of 50 others, by 0.47 eV on average (23% of those formation energies) and up to 1.0. A state with fewer than two unpaired electrons had our DFT code's light search for lower electronic states, and its standard one lowered none of 180 such states. In 139 defects, VASP's r²SCAN levels on the same structures differed by 0.02 eV on average (0.8% of the first layer's HSE06 gap).", "notes": ["Other charges were tried only in r²SCAN, which gave none that HSE06 took up. This cell can't show a shallow level.", "The defect may have further levels in its own layer's wider gap, since a charge whose orbital lies in the bands of Si can't be kept on it here."], "conventions": "Edges, levels and orbitals count from each functional's own valence edge of Si, where that layer comes nearest to the defect. A formation energy has the Fermi level there, and exchanges atoms with O₂ molecules. Atoms keep their numbers in the clean stack. The near atoms' places count from the defect's centre, with z across the layers. Each is at its periodic image nearest that, so a bond may cross the cell's edge. An IAO charge is an atom's charge in our DFT code's intrinsic atomic orbitals.", "the_site_in_the_clean_stack_in_HSE06": {"atoms": [{"atom": "O224", "bonds_angstrom": ["Si 1.609", "Si 1.648"], "bond_angles_degrees": [149.9], "iao_charge": -0.91}], "distances_between_its_neighbours_angstrom": [3.15]}, "band_edges_eV": {"HSE06": {"Si": {"valence": 0.0, "conduction": 1.13}, "amorphous Si₄O₅N₂": {"valence": -2.48, "conduction": 3.52}}, "HISS": {"Si": {"valence": 0.0, "conduction": 1.41}, "amorphous Si₄O₅N₂": {"valence": -2.81, "conduction": 4.05}}, "TASK": {"Si": {"valence": 0.0, "conduction": 1.0}, "amorphous Si₄O₅N₂": {"valence": -2.36, "conduction": 4.26}}, "r²SCAN": {"Si": {"valence": 0.0, "conduction": 0.76}, "amorphous Si₄O₅N₂": {"valence": -2.09, "conduction": 2.95}}, "G₀W₀ from HSE06, in the bulk crystal, on HSE06's scale, with no like correction to the defect's levels": {"known_error": "G₀W₀'s edges aren't shown to be better than the hybrids'. It has no vertex terms or vibrations, its gap of Si is 1.41 eV, or 26% over the 1.12 measured at room temperature, and a start from r²SCAN made seven crystals' gaps 6 to 15% narrower.", "Si": {"valence": -0.55, "conduction": 0.86}}}, "lowest held charges as the Fermi level rises through the gap of Si": {"HSE06": ["0"], "HISS": ["0"], "TASK": ["0"], "r²SCAN": ["0"]}, "charge_states": [{"charge": "0", "formation_energy_eV": {"HSE06": 4.65, "HISS": 5.08, "r²SCAN": 4.76}, "in_HSE06": {"net_spin_moment_mu_B": 0, "atoms": [{"atom": "Si169", "bonds_angstrom": {"O223": 1.653, "O206": 1.688, "N129": 1.821, "Si110": 2.52}, "bond_angles_degrees": [97.5, 97.8, 100.4, 113.4, 116.9, 130.8], "iao_charge": 1.37, "iao_charge_in_the_clean_stack": 1.75}, {"atom": "Si110", "bonds_angstrom": {"Si101": 2.378, "Si102": 2.41, "Si169": 2.52, "Si109": 2.568}, "bond_angles_degrees": [98.8, 100.9, 103.8, 109.2, 120.0, 121.4], "iao_charge": -0.11, "iao_charge_in_the_clean_stack": 0.55}], "distances_across_the_defect_angstrom": {"Si169–Si110": 2.52}, "new_bonds_angstrom": {"Si110–Si169": 2.52}, "largest_move_of_a_host_atom_angstrom": {"within 5 Å": 0.32, "beyond": 0.16}, "included_correction_for_periodic_images_eV": 0.0, "near_atoms_angstrom": {"Si169": [0.42, 0.41, 1.17], "Si110": [0.34, -0.83, -1.02], "O206": [-0.06, -0.82, 2.23], "O223": [2.03, 0.79, 1.15], "N129": [-0.21, 2.05, 1.63], "Si101": [-1.43, -0.41, -2.56], "N131": [-3.12, -0.24, 0.21], "Si102": [2.32, -0.33, -2.29], "O231": [-1.87, -2.53, 1.21], "Si176": [-0.96, -2.2, 2.52], "Si109": [0.34, -3.4, -1.11], "O203": [-2.53, 1.13, 2.52], "Si118": [0.47, 3.61, 1.05], "Si116": [-3.44, -0.75, -1.44], "Si178": [-3.26, -1.87, 0.71], "Si165": [-3.53, 1.07, 1.19], "Si160": [3.04, 2.06, 1.24]}}, "change of HSE06's formation energy in a cell of twice the area, eV": 0.01}], "charges_tried_and_not_held": {"r²SCAN": {"+2": "a hole lay in the stack's own filled states, wholly or in part", "+1": "a hole lay in the stack's own filled states, wholly or in part"}}, "agreement_of_the_functionals": {"formation_energies_of_one_sign": "1 of 1"}, "run_times": ["r²SCAN relaxation in our DFT code, 9 runs (235 to 236 atoms): 60 to 543 s each on 16 vCPUs (AMD EPYC, AMD EPYC 9755, Intel Xeon).", "search of the defect's forms with the learned potential PET-MAD, 2 runs (235 atoms): 253 to 405 s each on 16 vCPUs (Intel Xeon).", "r²SCAN single point with a search for lower states in our DFT code, 2 runs (235 to 236 atoms): 93 to 193 s each on 16 vCPUs (AMD EPYC, Intel Xeon).", "r²SCAN rough single points on the proposed forms in our DFT code, 2 runs (235 atoms): 35 to 71 s each on 16 vCPUs (AMD EPYC).", "relaxations with a learned potential, and not DFT, 2 runs (235 atoms): 5 to 9 s each on one shared H100.", "HSE06 relaxation in our DFT code, 2 runs (235 to 236 atoms): 245 to 352 s each on 16 vCPUs (AMD EPYC, Intel Xeon).", "HSE06 single point with a search for lower states in our DFT code (236 atoms): 29 s on one H200.", "HSE06 single point with a search for lower states in our DFT code (235 atoms): 1,079 s on 32 vCPUs (AMD EPYC 9755).", "HISS single point with a search for lower states in our DFT code (235 atoms): 490 s on 32 vCPUs (AMD EPYC).", "HISS single point with a search for lower states in our DFT code (236 atoms): 48 s on one H200.", "TASK single point with a search for lower states in our DFT code, 2 runs (235 to 236 atoms): 90 to 304 s each on 16 vCPUs (AMD EPYC, AMD EPYC 9755).", "HSE06 relaxation in our DFT code (472 atoms): 36 s on one H200.", "HSE06 relaxation in our DFT code (471 atoms): 718 s on 32 vCPUs (Intel Xeon)."]}